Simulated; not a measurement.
{"formula": "FeV(P2O7)2", "space_group": "P1", "property": "infrared spectrum", "method": {"name": "r²SCAN+U (U = 2.5 eV on Fe and 1 eV on V), from the harmonic vibrations at Γ and the Born charges, with those charges from Berry phases, and with the electronic permittivity in HSE06", "program": "dft", "known_error": "In our tests of r²SCAN on 200 measured infrared and Raman lines of 41 crystals, half of the frequencies were within 1.6% and nine in ten within 7%, soft ones worst, but no intensity was compared with a measurement; none of those tests was on a magnet."}, "notes": ["In our tests HSE06's electronic permittivity was 5% below the measured one in MnO, and 7 to 25% below PBEsol+U's in four oxides.", "By symmetry, the optical modes are 57A, seen in both Raman and infrared spectra.", "Only a few kinds of bond are examined in naming a mode's motion, so it may also stretch others.", "The lines are at their harmonic, transverse frequencies. Stability away from Γ wasn't calculated. Intensities are areas, averaged over directions and for a mole of the formula as it's written. A relative one has the largest as 100. Only the main shares of the kinetic energy are given.", "The remaining notes are on the crystal's structure and ground state.", "In our tests on oxides, the gap in r²SCAN with a U missed measured ones by 0.5 eV on average, and was about as often too wide as too narrow.", "r²SCAN+U can choose the wrong magnetic order, or give one to a crystal that really has none."], "caution": "Some of these results are doubtful; see the notes after them.", "structure": {"cell": {"a": 4.811, "b": 6.958, "c": 7.948, "alpha": 89.51, "beta": 89.06, "gamma": 74.05}, "sites": [["Fe", "1a", -0.0037, 0.0012, 0.0007], ["V", "1a", 0.4274, 0.5402, 0.4986], ["P", "1a", 0.4546, 0.1588, 0.76], ["P", "1a", 0.6017, 0.7633, 0.1792], ["P", "1a", 0.8202, 0.7726, 0.6864], ["P", "1a", 0.9845, 0.3775, 0.2637], ["O", "1a", 0.0748, 0.1876, 0.168], ["O", "1a", 0.0661, 0.7096, 0.5561], ["O", "1a", 0.1824, 0.1034, 0.8024], ["O", "1a", 0.2477, 0.4401, 0.3229], ["O", "1a", 0.3655, 0.8015, 0.0536], ["O", "1a", 0.386, 0.3458, 0.6434], ["O", "1a", 0.4827, 0.7369, 0.3594], ["O", "1a", 0.6153, 0.6388, 0.6695], ["O", "1a", 0.6453, 0.9923, 0.6321], ["O", "1a", 0.6335, 0.183, 0.9068], ["O", "1a", 0.782, 0.3752, 0.4165], ["O", "1a", 0.781, 0.9078, 0.1866], ["O", "1a", 0.8077, 0.5438, 0.1395], ["O", "1a", 0.9242, 0.7759, 0.8615]], "relaxed_in": "r²SCAN+U (U = 2.5 eV on Fe and 1 eV on V)", "starting_structure": "a calculated one from the Materials Project"}, "values": {"infrared_active_lines": 57, "strongest_line_cm-1": 983, "its_intensity_km_per_mol": 3468, "total_intensity_km_per_mol": 29149, "highest_polar_longitudinal_frequency_cm-1": 1285, "lines": [{"frequency_cm-1": 63, "symmetry": "A", "relative_intensity": 0, "raman_active": true, "kinetic_energy": "O 64%, P 30%"}, {"frequency_cm-1": 97, "symmetry": "A", "relative_intensity": 0, "raman_active": true, "kinetic_energy": "O 88%"}, {"frequency_cm-1": 118, "symmetry": "A", "relative_intensity": 0, "raman_active": true, "kinetic_energy": "O 90%", "motion": "bends P₂O₇ groups"}, {"frequency_cm-1": 135, "symmetry": "A", "relative_intensity": 5, "raman_active": true, "kinetic_energy": "O 56%, P 21%, V 15%"}, {"frequency_cm-1": 156, "symmetry": "A", "relative_intensity": 1, "raman_active": true, "kinetic_energy": "O 75%"}, {"frequency_cm-1": 174, "symmetry": "A", "relative_intensity": 3, "raman_active": true, "kinetic_energy": "O 80%", "motion": "bends P₂O₇ groups"}, {"frequency_cm-1": 181, "symmetry": "A", "relative_intensity": 0, "raman_active": true, "kinetic_energy": "O 71%, P 24%"}, {"frequency_cm-1": 198, "symmetry": "A", "relative_intensity": 6, "raman_active": true, "kinetic_energy": "O 69%, P 17%"}, {"frequency_cm-1": 203, "symmetry": "A", "relative_intensity": 3, "raman_active": true, "kinetic_energy": "O 68%, Fe 24%"}, {"frequency_cm-1": 213, "symmetry": "A", "relative_intensity": 2, "raman_active": true, "kinetic_energy": "O 76%, P 16%"}, {"frequency_cm-1": 222, "symmetry": "A", "relative_intensity": 4, "raman_active": true, "kinetic_energy": "O 47%, Fe 46%"}, {"frequency_cm-1": 229, "symmetry": "A", "relative_intensity": 13, "raman_active": true, "kinetic_energy": "O 46%, Fe 39%"}, {"frequency_cm-1": 234, "symmetry": "A", "relative_intensity": 25, "raman_active": true, "kinetic_energy": "O 68%, V 24%"}, {"frequency_cm-1": 263, "symmetry": "A", "relative_intensity": 16, "raman_active": true, "kinetic_energy": "O 67%, V 19%"}, {"frequency_cm-1": 269, "symmetry": "A", "relative_intensity": 27, "raman_active": true, "kinetic_energy": "O 47%, Fe 30%"}, {"frequency_cm-1": 279, "symmetry": "A", "relative_intensity": 1, "raman_active": true, "kinetic_energy": "O 81%", "motion": "bends P₂O₇ groups"}, {"frequency_cm-1": 294, "symmetry": "A", "relative_intensity": 10, "raman_active": true, "kinetic_energy": "O 80%", "motion": "bends P₂O₇ groups"}, {"frequency_cm-1": 303, "symmetry": "A", "relative_intensity": 20, "raman_active": true, "kinetic_energy": "O 75%"}, {"frequency_cm-1": 316, "symmetry": "A", "relative_intensity": 19, "raman_active": true, "kinetic_energy": "O 78%", "motion": "bends P₂O₇ groups"}, {"frequency_cm-1": 323, "symmetry": "A", "relative_intensity": 20, "raman_active": true, "kinetic_energy": "O 72%", "motion": "bends P₂O₇ groups"}, {"frequency_cm-1": 347, "symmetry": "A", "relative_intensity": 19, "raman_active": true, "kinetic_energy": "O 89%", "motion": "bends P₂O₇ groups"}, {"frequency_cm-1": 352, "symmetry": "A", "relative_intensity": 14, "raman_active": true, "kinetic_energy": "O 76%, V 15%", "motion": "bends P₂O₇ groups"}, {"frequency_cm-1": 364, "symmetry": "A", "relative_intensity": 14, "raman_active": true, "kinetic_energy": "O 90%", "motion": "bends P₂O₇ groups"}, {"frequency_cm-1": 373, "symmetry": "A", "relative_intensity": 8, "raman_active": true, "kinetic_energy": "O 90%", "motion": "bends P₂O₇ groups"}, {"frequency_cm-1": 398, "symmetry": "A", "relative_intensity": 0, "raman_active": true, "kinetic_energy": "O 88%", "motion": "bends P₂O₇ groups"}, {"frequency_cm-1": 409, "symmetry": "A", "relative_intensity": 2, "raman_active": true, "kinetic_energy": "O 90%", "motion": "bends P₂O₇ groups"}, {"frequency_cm-1": 419, "symmetry": "A", "relative_intensity": 2, "raman_active": true, "kinetic_energy": "O 85%", "motion": "bends P₂O₇ groups"}, {"frequency_cm-1": 428, "symmetry": "A", "relative_intensity": 12, "raman_active": true, "kinetic_energy": "O 64%, V 21%", "motion": "bends P₂O₇ groups"}, {"frequency_cm-1": 450, "symmetry": "A", "relative_intensity": 8, "raman_active": true, "kinetic_energy": "O 82%", "motion": "bends P₂O₇ groups"}, {"frequency_cm-1": 479, "symmetry": "A", "relative_intensity": 2, "raman_active": true, "kinetic_energy": "O 71%, P 26%", "motion": "bends P₂O₇ groups"}, {"frequency_cm-1": 490, "symmetry": "A", "relative_intensity": 19, "raman_active": true, "kinetic_energy": "O 65%, P 33%", "motion": "bends P₂O₇ groups"}, {"frequency_cm-1": 511, "symmetry": "A", "relative_intensity": 8, "raman_active": true, "kinetic_energy": "O 67%, P 29%", "motion": "bends P₂O₇ groups"}, {"frequency_cm-1": 517, "symmetry": "A", "relative_intensity": 2, "raman_active": true, "kinetic_energy": "O 65%, P 32%", "motion": "bends P₂O₇ groups"}, {"frequency_cm-1": 519, "symmetry": "A", "relative_intensity": 3, "raman_active": true, "kinetic_energy": "O 60%, P 25%", "motion": "bends P₂O₇ groups"}, {"frequency_cm-1": 533, "symmetry": "A", "relative_intensity": 2, "raman_active": true, "kinetic_energy": "O 74%, P 21%", "motion": "bends P₂O₇ groups"}, {"frequency_cm-1": 540, "symmetry": "A", "relative_intensity": 4, "raman_active": true, "kinetic_energy": "O 62%, P 27%", "motion": "bends P₂O₇ groups"}, {"frequency_cm-1": 567, "symmetry": "A", "relative_intensity": 0, "raman_active": true, "kinetic_energy": "O 72%, P 26%", "motion": "bends P₂O₇ groups"}, {"frequency_cm-1": 584, "symmetry": "A", "relative_intensity": 2, "raman_active": true, "kinetic_energy": "O 75%, P 20%", "motion": "bends P₂O₇ groups"}, {"frequency_cm-1": 605, "symmetry": "A", "relative_intensity": 0, "raman_active": true, "kinetic_energy": "O 65%, P 28%", "motion": "bends P₂O₇ groups"}, {"frequency_cm-1": 620, "symmetry": "A", "relative_intensity": 18, "raman_active": true, "kinetic_energy": "O 60%, P 32%", "motion": "bends P₂O₇ groups"}, {"frequency_cm-1": 640, "symmetry": "A", "relative_intensity": 3, "raman_active": true, "kinetic_energy": "O 52%, P 31%, V 17%", "motion": "bends P₂O₇ groups"}, {"frequency_cm-1": 752, "symmetry": "A", "relative_intensity": 11, "raman_active": true, "kinetic_energy": "P 51%, O 49%", "motion": "stretches P–O symmetrically"}, {"frequency_cm-1": 776, "symmetry": "A", "relative_intensity": 0, "raman_active": true, "kinetic_energy": "O 48%, P 48%", "motion": "stretches P–O symmetrically"}, {"frequency_cm-1": 867, "symmetry": "A", "relative_intensity": 82, "raman_active": true, "kinetic_energy": "O 76%, P 23%", "motion": "stretches P–O"}, {"frequency_cm-1": 891, "symmetry": "A", "relative_intensity": 12, "raman_active": true, "kinetic_energy": "O 79%, P 21%", "motion": "stretches P–O"}, {"frequency_cm-1": 920, "symmetry": "A", "relative_intensity": 65, "raman_active": true, "kinetic_energy": "O 66%, P 33%", "motion": "stretches P–O antisymmetrically"}, {"frequency_cm-1": 936, "symmetry": "A", "relative_intensity": 64, "raman_active": true, "kinetic_energy": "O 63%, P 35%", "motion": "stretches P–O antisymmetrically"}, {"frequency_cm-1": 983, "symmetry": "A", "relative_intensity": 100, "raman_active": true, "kinetic_energy": "O 70%, P 29%", "motion": "stretches P–O antisymmetrically"}, {"frequency_cm-1": 1018, "symmetry": "A", "relative_intensity": 3, "raman_active": true, "kinetic_energy": "O 88%", "motion": "stretches P–O antisymmetrically"}, {"frequency_cm-1": 1040, "symmetry": "A", "relative_intensity": 23, "raman_active": true, "kinetic_energy": "O 89%", "motion": "stretches P–O"}, {"frequency_cm-1": 1093, "symmetry": "A", "relative_intensity": 6, "raman_active": true, "kinetic_energy": "O 81%, P 19%", "motion": "stretches P–O"}, {"frequency_cm-1": 1103, "symmetry": "A", "relative_intensity": 25, "raman_active": true, "kinetic_energy": "O 79%, P 20%", "motion": "stretches P–O"}, {"frequency_cm-1": 1109, "symmetry": "A", "relative_intensity": 5, "raman_active": true, "kinetic_energy": "O 80%, P 20%", "motion": "stretches P–O"}, {"frequency_cm-1": 1159, "symmetry": "A", "relative_intensity": 19, "raman_active": true, "kinetic_energy": "O 58%, P 42%", "motion": "stretches P–O antisymmetrically"}, {"frequency_cm-1": 1174, "symmetry": "A", "relative_intensity": 71, "raman_active": true, "kinetic_energy": "O 62%, P 37%", "motion": "stretches P–O antisymmetrically"}, {"frequency_cm-1": 1189, "symmetry": "A", "relative_intensity": 29, "raman_active": true, "kinetic_energy": "O 60%, P 40%", "motion": "stretches P–O antisymmetrically"}, {"frequency_cm-1": 1249, "symmetry": "A", "relative_intensity": 3, "raman_active": true, "kinetic_energy": "O 62%, P 38%", "motion": "stretches P–O antisymmetrically"}]}, "ground_state": {"method": "r²SCAN+U", "program": "dft", "energy_above_hull_meV_per_atom": 27, "magnetic_order": "antiferromagnetic"}, "notes_on_the_results": {"notes": ["The second strongest line, at 867 cm⁻¹, is 82% as strong as the strongest, so a small error could make them change places.", "The Born charges, as means over directions and each element's atoms, are 4.54 for Fe, 6.53 for V, 4.50 for P and −2.08 for O. A line's dipole needn't follow from the mean Born charges, since their principal values run from 5.21 to 8.08 for V, from 2.31 to 6.19 for P and from −5.49 to −0.72 for O."]}, "run_times": {"this_property": ["r²SCAN+U finite-difference Γ-point phonons with their ground state (40 atoms, 48 k-points, spin-polarised): 1.8 h on 16 vCPUs (Intel Xeon).", "r²SCAN+U single point with Berry-phase polarisation, 121 runs (40 atoms, 120 k-points, spin-polarised): 43 s to 4.2 min each on 16 vCPUs, summing to 3.4 h.", "HSE06 single point (40 atoms, 24 k-points, spin-polarised): 1.9 min on 16 vCPUs (AMD EPYC).", "HSE06 DFPT permittivity and Born charges with their ground state (40 atoms, 24 k-points, further k-points of its own for the field's response, spin-polarised): 12 min on 32 vCPUs (AMD EPYC).", "Together these used 90 vCPU-hours."]}}